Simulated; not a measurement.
{"formula": "HgCl", "space_group": "I4/mmm", "property": "the optical frequencies, with the atoms that move in each", "method": {"name": "lattice dynamics at Γ, starting from the crystal as relaxed in r²SCANh", "program": "our DFT code", "run_in": "r²SCANh", "as_run": ["Our DFT code calculated the vibrations at Γ by perturbation theory in r²SCANh, for the relaxed crystal."], "in_general": "The harmonic frequencies at the zone centre of the primitive cell are calculated in the ground state's own method and magnetic order, for a metal or an insulator. They leave out the longitudinal shift, anharmonicity and the rest of the zone, so they can't show that a crystal is stable. Against 15 or more crystals' measurements, r²SCAN's and HSE06's highest frequency was typically 2 or 3% off, more if soft. Our DFT code gives the force constants, or VASP the forces on displaced atoms, from which our own scripts take them. The scripts impose the crystal's symmetry and the acoustic sum rule, and find the modes."}, "notes": ["Our DFT code calculated the vibrations at Γ by perturbation theory in r²SCANh, for the relaxed crystal."], "values": {"lowest_optical_vibration_at_Γ_in_cm⁻¹": 40, "highest_vibration_at_Γ_without_the_longitudinal_shift_in_cm⁻¹": 275}, "structure": {"cell": {"a": 4.536, "c": 11.021}, "sites": [["Hg", "4e", 0, 0, 0.116], ["Cl", "4e", 0, 0, 0.3365]], "relaxed_in": "r²SCANh", "starting_structure": "a measured one from the Crystallography Open Database"}, "notes_on_the_results": {"notes": ["Optical vibrations at Γ in cm⁻¹, each with the element that has the largest share of its kinetic energy: 40 (×2, 97% Hg), 63 (×2, 85% Cl), 132 (×2, 97% Cl), 162 (72% Hg), 238 (85% Cl), 275 (72% Cl). In a polar crystal these are the transverse frequencies.", "Each element's frequency in cm⁻¹, if one of its atoms moved in every primitive cell, all in step, with the other atoms held, as a root mean square over sites and directions: Hg 95 and Cl 158. The root mean square of all the frequencies at Γ, with the three acoustic ones as zero, is 131 cm⁻¹."]}, "run_times": {"this_calculation": ["Our DFT code, r²SCANh DFPT Γ-point phonons with their ground state (4 atoms, 75 k-points): 5.8 min on 16 vCPUs (Intel Xeon)."]}}